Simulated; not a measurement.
{"formula": "MoMnIr2", "space_group": "P4/mmm", "property": "magnetic moments under pressure", "method": {"name": "r²SCAN, from cells of slightly less and more volume with the shape and atoms relaxed, at 0 K", "program": "dft", "known_error": "In our tests of r²SCAN on three strongly magnetic metals, the net moment's fall with pressure was within 12% of the measured one in two of them, but three times too small in YFe₂, and in 29 crystals whose d ln m/d ln V was 1 or more, another meta-GGA found no magnetic order in half, and typically differed by a factor of two in the rest."}, "notes": ["The values leave out spin–orbit coupling.", "The remaining notes are on the crystal's structure and ground state.", "r²SCAN can give a metal moments that are too large, or that the real one lacks, and can choose the wrong order."], "structure": {"cell": {"a": 3.863, "c": 3.78}, "sites": [["Mo", "1a", 0, 0, 0], ["Mn", "1c", 0.5, 0.5, 0], ["Ir", "2e", 0, 0.5, 0.5]], "relaxed_in": "r²SCAN", "starting_structure": "a calculated one from the Alexandria database"}, "values": {"log_moment_slope_with_log_volume": 2.06, "hydrostatic_bulk_modulus_GPa": 259}, "ground_state": {"method": "r²SCAN", "program": "dft", "energy_above_hull_meV_per_atom": 128, "magnetic_order": "ferrimagnetic"}, "notes_on_the_results": {"notes": ["With 2% less and more volume (steps of 0.02 in ln V), and the shape and atoms relaxed, in the same magnetic order, the pressure changes by +5.45 and −4.89 GPa, which is a bulk modulus of 259 GPa. Each 1% of volume changes a by 0.37% and c by 0.27%.", "The integral of the spin density's size, which is 1.17 μB per atom, changes by −4.18% when squeezed and by +4.05% when stretched, so d ln m/d ln V is 2.06. The net moment changes by −0.042 and +0.049 μB per formula unit."]}, "run_times": {"this_property": ["r²SCAN relaxation in a fixed cell, 7 runs (4 atoms, 3,456 k-points, spin-polarised, 1 step): 10 to 19 s each on 16 vCPUs (Intel Xeon), summing to 1.8 min."]}}